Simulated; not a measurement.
{"formula": "La2MgNiO6", "space_group": "R-3", "property": "shifts of the vibrations at Γ with pressure", "method": {"name": "harmonic modes at Γ, from force constants by perturbation theory in r²SCAN+U, in cells with 2% less and more volume, with the shape and atoms relaxed", "program": "The DFT code, with our own scripts for the modes and their slopes", "known_error": "In our tests on 14 insulators without moments, half of 62 measured slopes, all under 10 cm⁻¹ per GPa, were met within 0.4, and nine in ten within 1.1."}, "notes": ["A Grüneisen parameter is −d ln ν/d ln V, and a slope is that times the frequency over the bulk modulus, both at zero pressure and 0 K.", "In our tests, two codes' Grüneisen parameters differed by up to 0.15 for lines above 170 cm⁻¹, and mostly by up to 0.4 for those from 90 to 150, and none under 90 was compared. For a line near 90 cm⁻¹ that pressure softens fast, they were −5.9 and −4.4.", "Polar modes are taken at their transverse frequencies.", "The remaining notes are on the crystal's structure and ground state.", "In a compound of low-spin Fe, Co or Ni without moments, the gap in r²SCAN+U can be too wide as well as too narrow."], "values": {"highest_mode_slope_cm-1_per_GPa": 7.1, "highest_mode_gruneisen_parameter": 1.69, "least_gruneisen_parameter_of_modes_from_50_cm-1": -1.49, "modes": [{"frequency_cm-1": 65, "symmetry": "Eg", "allowed_in": "Raman", "gruneisen_parameter": 1.4, "slope_cm-1_per_GPa": 0.5, "kinetic_energy_and_motion": "O 88%"}, {"frequency_cm-1": 129, "symmetry": "Ag", "allowed_in": "Raman", "gruneisen_parameter": 2.8, "slope_cm-1_per_GPa": 2.2, "kinetic_energy_and_motion": "La 99%"}, {"frequency_cm-1": 143, "symmetry": "Au", "allowed_in": "infrared", "gruneisen_parameter": 3.9, "slope_cm-1_per_GPa": 3.3, "kinetic_energy_and_motion": "O 41%, La 38%, Ni 19%"}, {"frequency_cm-1": 160, "symmetry": "Eg", "allowed_in": "Raman", "gruneisen_parameter": 0.4, "slope_cm-1_per_GPa": 0.4, "kinetic_energy_and_motion": "La 88%"}, {"frequency_cm-1": 172, "symmetry": "Eu", "allowed_in": "infrared", "gruneisen_parameter": 1.93, "slope_cm-1_per_GPa": 2.0, "kinetic_energy_and_motion": "La 37%, O 37%, Ni 22%"}, {"frequency_cm-1": 227, "symmetry": "Ag", "allowed_in": "Raman", "gruneisen_parameter": -1.49, "slope_cm-1_per_GPa": -2.0, "kinetic_energy_and_motion": "O 100%"}, {"frequency_cm-1": 288, "symmetry": "Eu", "allowed_in": "infrared", "gruneisen_parameter": 1.17, "slope_cm-1_per_GPa": 2.0, "kinetic_energy_and_motion": "O 94%"}, {"frequency_cm-1": 355, "symmetry": "Au", "allowed_in": "infrared", "gruneisen_parameter": 1.08, "slope_cm-1_per_GPa": 2.3, "kinetic_energy_and_motion": "Mg 62%, O 36%"}, {"frequency_cm-1": 372, "symmetry": "Eu", "allowed_in": "infrared", "gruneisen_parameter": 1.6, "slope_cm-1_per_GPa": 3.6, "kinetic_energy_and_motion": "Mg 79%, O 19%"}, {"frequency_cm-1": 384, "symmetry": "Au", "allowed_in": "infrared", "gruneisen_parameter": 0.22, "slope_cm-1_per_GPa": 0.5, "kinetic_energy_and_motion": "O 90%"}, {"frequency_cm-1": 386, "symmetry": "Ag", "allowed_in": "Raman", "gruneisen_parameter": 1.05, "slope_cm-1_per_GPa": 2.4, "kinetic_energy_and_motion": "O 99%"}, {"frequency_cm-1": 427, "symmetry": "Eg", "allowed_in": "Raman", "gruneisen_parameter": 0.68, "slope_cm-1_per_GPa": 1.7, "kinetic_energy_and_motion": "O 100%"}, {"frequency_cm-1": 432, "symmetry": "Au", "allowed_in": "infrared", "gruneisen_parameter": 1.4, "slope_cm-1_per_GPa": 3.6, "kinetic_energy_and_motion": "Ni 45%, O 36%, Mg 19%"}, {"frequency_cm-1": 455, "symmetry": "Eu", "allowed_in": "infrared", "gruneisen_parameter": 0.92, "slope_cm-1_per_GPa": 2.5, "kinetic_energy_and_motion": "O 48%, Ni 45%"}, {"frequency_cm-1": 576, "symmetry": "Eg", "allowed_in": "Raman", "gruneisen_parameter": 2.05, "slope_cm-1_per_GPa": 7.1, "kinetic_energy_and_motion": "O 100%; stretches Ni–O"}, {"frequency_cm-1": 614, "symmetry": "Au", "allowed_in": "infrared", "gruneisen_parameter": 2.22, "slope_cm-1_per_GPa": 8.1, "kinetic_energy_and_motion": "O 76%, Ni 23%; stretches Ni–O"}, {"frequency_cm-1": 626, "symmetry": "Eu", "allowed_in": "infrared", "gruneisen_parameter": 2.09, "slope_cm-1_per_GPa": 7.8, "kinetic_energy_and_motion": "O 81%, Ni 17%; stretches Ni–O"}, {"frequency_cm-1": 702, "symmetry": "Ag", "allowed_in": "Raman", "gruneisen_parameter": 1.69, "slope_cm-1_per_GPa": 7.1, "kinetic_energy_and_motion": "O 100%; stretches Ni–O"}], "bulk_modulus_GPa": 168, "percent_change_of_axes_for_1_percent_of_volume": {"a": 0.35, "c": 0.29}}, "structure": {"cell": {"a": 5.476, "c": 13.177}, "sites": [["La", "6c", 0, 0, 0.2508], ["Mg", "3a", 0, 0, 0], ["Ni", "3b", 0, 0, 0.5], ["O", "18f", 0.0152, 0.4569, 0.2475]], "relaxed_in": "r²SCAN+U (U = 2.4 eV on Ni)", "starting_structure": "a calculated one from the Materials Project"}, "ground_state": {"method": "r²SCAN+U", "program": "dft", "energy_above_hull_meV_per_atom": 0, "magnetic_order": "none"}, "notes_on_the_results": {"notes": ["A separate calculation of its harmonic spectrum, by frozen waves, found no imaginary mode at its own wavevectors."]}, "run_times": {"this_property": ["r²SCAN+U relaxation in a fixed cell, 5 runs (10 atoms, 7×7×7 k-mesh): from 8 s (2 steps) to 13 s (4 steps) on 16 vCPUs (AMD EPYC), summing to 49 s.", "r²SCAN+U DFPT Γ-point phonons with their ground state, 3 runs (10 atoms, 5×5×5 k-mesh): 18 to 29 s each on 16 vCPUs (Intel Xeon), summing to 70 s.", "Together these used 32 vCPU-minutes."]}}